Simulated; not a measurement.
{"formula": "EuAsO2Cl", "space_group": "P2_1/m", "property": "orbital make-up of the electronic states", "method": {"name": "r²SCAN, with Löwdin's projections of the states", "program": "our DFT code", "known_error": "In our tests on 61 crystals, our DFT code and VASP agreed within 0.05 eV on a centre and 1 point on a share nine times in ten, but another choice of orbitals often changes a share by 10 to 60% of itself, and typically moves a centre by 0.1 eV, or by 0.3 for an early metal's d and 0.7 for a metal's p."}, "notes": ["Our DFT code projects the states on free atoms' orbitals, made orthogonal by Löwdin's method, and our own script averages over energy, so counts and shares are approximate.", "A shell's centre is the mean energy of the middle 80% of its filled states, over all its element's atoms, and its marks are the means around their 10% and 90% points. Its count includes its share of the bonds, so a formally empty shell has one too.", "What a shell has below the lowest energy that is counted, as in the 2s bands of N, O and F, is left out, so its count can be short.", "Energies are from the valence-band top, and states are counted down to −12 eV, or −17 for As 4s. A shell may have gaps between its marks, so its centre is a mean and needn't be a level. Weight in a distant band can pull a mark far out, and the centre too.", "The shares of the highest filled and the lowest empty state are means over any states that are degenerate with them. Those within 0.3 eV can differ, since a flatter band nearby can outweigh that state.", "The rest of the states lies in shells that aren't named, such as most elements' outer s, or in no orbital, as between the atoms. Most metals' empty p shells aren't projected on, so their neighbours' counts and shares take in part of that weight.", "The d shell of Eu is wide enough to take in part of the neighbours' states, so its weight in the filled states can be too high.", "These states are calculated without spin–orbit coupling, which would split Eu 4f.", "The remaining notes are on the crystal's structure and ground state.", "r²SCAN can make the volume of a compound of divalent Eu 5% too small.", "r²SCAN puts europium's filled 4f states too high, so the real gap may be much wider than r²SCAN's.", "r²SCAN can choose the wrong magnetic order, or give one to a crystal that really has none."], "caution": "The crystal's structure or ground state is in some doubt; see the notes after the results.", "structure": {"cell": {"a": 6.837, "b": 4.14, "c": 7.169, "beta": 103.56}, "sites": [["Eu", "2e", 0.201, 0.25, 0.4241], ["As", "2e", 0.1324, 0.25, 0.9159], ["O", "2e", 0.9476, 0.25, 0.0654], ["O", "2e", 0.9912, 0.25, 0.6775], ["Cl", "2e", 0.5806, 0.25, 0.3151]], "relaxed_in": "r²SCAN", "starting_structure": "a calculated one from the Open Quantum Materials Database"}, "values": {"filled_shells": {"Eu 5d": {"electrons_per_atom": 0.8, "centre_eV": -6.0, "lower_mark_eV": -8.1, "upper_mark_eV": -4.1}, "Eu 4f": {"electrons_per_atom": 6.9, "centre_eV": -0.14, "lower_mark_eV": -0.2, "upper_mark_eV": 0.0}, "As 4s": {"electrons_per_atom": 1.4, "centre_eV": -10.53, "lower_mark_eV": -13.4, "upper_mark_eV": -3.9}, "As 4p": {"electrons_per_atom": 1.7, "centre_eV": -6.94, "lower_mark_eV": -9.2, "upper_mark_eV": -3.8}, "O 2p": {"electrons_per_atom": 4.6, "centre_eV": -6.29, "lower_mark_eV": -8.8, "upper_mark_eV": -4.5}, "Cl 3p": {"electrons_per_atom": 5.4, "centre_eV": -5.4, "lower_mark_eV": -6.1, "upper_mark_eV": -4.8}}, "shares_within_0.3_eV_of_the_valence_band_top_percent": {"Eu 4f": 98, "Eu 5d": 1}, "shares_within_0.3_eV_of_the_conduction_band_bottom_percent": {"As 4p": 63, "Eu 5d": 10, "O 2p": 8, "Eu 4f": 3, "Cl 3p": 1, "As 4s": 1, "the rest": 15}, "shares_of_the_highest_filled_state_percent": {"Eu 4f": 96, "Cl 3p": 2, "O 2p": 1, "Eu 5d": 1}, "shares_of_the_lowest_empty_state_percent": {"As 4p": 61, "Eu 5d": 11, "O 2p": 6, "Eu 4f": 6, "the rest": 15}, "other_spins_edge_below_the_valence_band_top_eV": 3.33, "other_spins_edge_above_the_conduction_band_bottom_eV": 0.07, "top_and_bottom_have_opposite_spins": false}, "ground_state": {"method": "r²SCAN", "program": "our DFT code", "energy_above_hull_meV_per_atom": 104, "magnetic_order": "ferromagnetic", "kind_of_order_is_decided_in_this_method": false}, "notes_on_the_results": {"notes": ["The remaining notes are on the crystal's structure and ground state.", "The magnetic order is undecided, since the lowest states are too close to rank with confidence."]}, "run_times": {"this_property": ["Our DFT code, r²SCAN single point with density of states (10 atoms, 175 k-points, 1,008-point k-mesh for the density of states, spin-polarised): 60 s on 16 vCPUs (Intel Xeon)."]}}